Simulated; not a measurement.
{"material": "amorphous Ti₀.₉Y₀.₁O₁.₉₅ on SiGe₃", "family": "amorphous insulators on silicon, germanium and other cubic channels", "design": {"channel": "SiGe3", "host": "Ti", "guest": "Y", "share": 0.1, "nitrogen": 0}, "what": "one cell of amorphous Ti₀.₉Y₀.₁O₁.₉₅", "formula": "Ti32Y4O70", "method": "Quenched from the melt with the learned potential PET-MAD, which also gave the vibrations, and relaxed with its cell in r²SCAN (our DFT code). The gap with vibrations is from one snapshot, so its difference from the gap at rest is noisy. A gap is at Γ. It passes over one filled level for every 20 anions, and up to as many empty ones that are spread over fewer than ten atoms. The number of empty levels that are passed over is 0 in r²SCAN, 0 in HSE06, and in dielectric-dependent PBE0 0 at rest and 2 in the snapshot. So those four gaps may not all end on the same level. With no empty level passed over in each, and the same filled ones, the gaps would be 3.44, 4.62, 5.19 and 4.77 eV. Our DFT code is version 0.2.0, and VASP is version 6.6.1, in our patched build r10. PET-MAD gives forces in two ways, as the gradient of its energy and by a quicker direct prediction, which needn't agree with it. This cell was quenched with the gradient, and the glasses in the method's own check against measurements with the direct forces. The optical permittivity is from r²SCAN in VASP.", "check_against_measurements": {"summary": "This method failed its check, against internal photoemission from one group on 12 channels and photoemission from seven groups on silicon. Between channels, a change in the insulator's conduction edge over the channel's valence edge was 0.68 eV off (root mean square), where 0.5 was allowed and predicting no change gives 0.70. A change of insulator was 0.69 eV off for electrons, against 0.64, and 0.87 for holes, against 0.92. Without silica, both were about twice as far off as predicting no change. Against internal photoemission, the conduction edges of insulators other than silica lay 0.5 eV too low on silicon, on average, and 0.5 eV too high on germanium. Barriers for holes were 0.7 eV too high on average, and Al₂O₃'s and HfO₂'s on silicon 0.9 to 2.3 eV too high. Nine of the alloy channels weren't compared, SiGe among them. The channel's gap, which the barrier for electrons subtracts, is unchecked, as are the density, the permittivity and the bonds.", "properties": {}}, "caveats": ["By our own rule, a cell is partly crystallised if its cations' strongest Bragg peak is over half a perfect crystal's. Glassy ones have 0.15 to 0.4 of it, and some lie between.", "The hybrid's gaps of these glasses can miss those of real films by about 2 eV either way. Silica's is 9.9 eV against a measured 8.9 (Afanas'ev and Stesmans, 2000)."], "quench_ps": 14.7, "partly_crystallised": false, "density_g_cm3": 3.461, "optical_permittivity_zz": 4.372, "gap_ev": {"r2scan": 3.444, "hse06": 4.62, "dielectric_dependent_pbe0": 5.185, "dielectric_dependent_pbe0_with_vibrations": 5.037}, "cations": {"Ti": {"anions_around": 5.125, "median_bond_angstrom": 1.897}, "Y": {"anions_around": 7.0, "median_bond_angstrom": 2.304}}, "largest_force_left_ev_angstrom": 0.024, "structure_from_learned_potential": {"lattice_angstrom": [[11.282, 0.0, 0.0], [0.0, 11.282, 0.0], [0.0, 0.0, 11.282]], "sites_fractional": [["Ti", 0.2827, 0.5871, 0.1076], ["O", 0.3405, 0.7261, 0.0236], ["O", 0.3019, 0.3213, 0.7432], ["Ti", 0.0047, 0.1408, 0.3778], ["O", 0.3185, 0.6565, 0.2499], ["O", 0.1647, 0.5097, 0.3842], ["O", 0.6837, 0.1061, 0.4492], ["Y", 0.4368, 0.8197, 0.1994], ["O", 0.9691, 0.0026, 0.7923], ["O", 0.8639, 0.6755, 0.1298], ["O", 0.2815, 0.7294, 0.5057], ["O", 0.4606, 0.3296, 0.2234], ["O", 0.0621, 0.2455, 0.664], ["O", 0.2633, 0.9048, 0.1992], ["Ti", 0.7542, 0.3012, 0.9507], ["Ti", 0.9014, 0.1931, 0.1262], ["Y", 0.117, 0.4089, 0.5535], ["O", 0.9593, 0.5958, 0.9033], ["Ti", 0.124, 0.87, 0.2597], ["Ti", 0.3032, 0.1789, 0.8282], ["O", 0.8136, 0.3254, 0.0988], ["Ti", 0.394, 0.4411, 0.6937], ["Ti", 0.6082, 0.0989, 0.7504], ["O", 0.3016, 0.5705, 0.8159], ["O", 0.1348, 0.6261, 0.0323], ["O", 0.5088, 0.7204, 0.8657], ["O", 0.3096, 0.0277, 0.9501], ["Ti", 0.0873, 0.0894, 0.7053], ["O", 0.7405, 0.4593, 0.8735], ["O", 0.9881, 0.4905, 0.2389], ["O", 0.1319, 0.4139, 0.933], ["O", 0.7647, 0.9059, 0.989], ["Ti", 0.99, 0.7145, 0.036], ["Ti", 0.9885, 0.6056, 0.3536], ["O", 0.8037, 0.8868, 0.4869], ["Y", 0.5834, 0.552, 0.9583], ["O", 0.0787, 0.7378, 0.3487], ["O", 0.728, 0.6952, 0.8724], ["O", 0.6505, 0.5263, 0.202], ["Ti", 0.1073, 0.3857, 0.2496], ["Ti", 0.6703, 0.8004, 0.453], ["O", 0.3018, 0.4936, 0.5686], ["Ti", 0.5477, 0.4455, 0.3006], ["Ti", 0.72, 0.6703, 0.2049], ["Ti", 0.3027, 0.5938, 0.4213], ["Y", 0.1824, 0.1158, 0.0758], ["O", 0.4607, 0.1884, 0.4179], ["Ti", 0.1302, 0.5542, 0.8597], ["O", 0.783, 0.5081, 0.6641], ["O", 0.7292, 0.2889, 0.5973], ["Ti", 0.8277, 0.5931, 0.8132], ["Ti", 0.7973, 0.0386, 0.5392], ["Ti", 0.4386, 0.327, 0.0569], ["O", 0.527, 0.1107, 0.6158], ["Ti", 0.4661, 0.0406, 0.9707], ["O", 0.4644, 0.1548, 0.8415], ["O", 0.4139, 0.4961, 0.0482], ["O", 0.6763, 0.6722, 0.5459], ["O", 0.961, 0.8289, 0.9158], ["O", 0.9904, 0.0532, 0.0563], ["O", 0.5525, 0.8863, 0.5118], ["O", 0.9071, 0.3072, 0.872], ["O", 0.6234, 0.7724, 0.2976], ["O", 0.3397, 0.8362, 0.7374], ["O", 0.6681, 0.2482, 0.8053], ["O", 0.2458, 0.0795, 0.7057], ["O", 0.5807, 0.9691, 0.8521], ["O", 0.6428, 0.3597, 0.3884], ["O", 0.3085, 0.2592, 0.985], ["Ti", 0.6609, 0.3871, 0.7095], ["O", 0.0857, 0.2843, 0.3934], ["O", 0.9545, 0.0924, 0.5245], ["O", 0.1016, 0.909, 0.6401], ["O", 0.5201, 0.3581, 0.6108], ["O", 0.0425, 0.8341, 0.1295], ["O", 0.0812, 0.0181, 0.3147], ["O", 0.5162, 0.905, 0.0486], ["O", 0.7476, 0.0358, 0.6903], ["O", 0.5861, 0.3477, 0.9992], ["O", 0.0671, 0.4715, 0.7317], ["O", 0.0528, 0.2577, 0.1492], ["O", 0.4869, 0.1464, 0.0946], ["O", 0.1246, 0.1698, 0.8659], ["O", 0.5291, 0.4854, 0.779], ["Ti", 0.4709, 0.0218, 0.4729], ["Ti", 0.0122, 0.8187, 0.7554], ["O", 0.4679, 0.9947, 0.3052], ["O", 0.9702, 0.5389, 0.5043], ["O", 0.6253, 0.7132, 0.0772], ["O", 0.8766, 0.1534, 0.2801], ["Ti", 0.6062, 0.2481, 0.5004], ["O", 0.1312, 0.7262, 0.7914], ["Ti", 0.8923, 0.9976, 0.9427], ["Ti", 0.4293, 0.1527, 0.2574], ["Ti", 0.2603, 0.8612, 0.604], ["Ti", 0.0523, 0.3208, 0.8244], ["O", 0.2795, 0.1631, 0.2336], ["O", 0.4549, 0.5381, 0.3919], ["O", 0.3237, 0.9729, 0.5078], ["O", 0.2297, 0.4389, 0.1691], ["Ti", 0.6327, 0.8305, 0.946], ["O", 0.898, 0.7101, 0.6843], ["O", 0.7994, 0.1368, 0.9832], ["Ti", 0.3528, 0.7232, 0.8582], ["Ti", 0.8305, 0.6217, 0.5576], ["O", 0.8298, 0.6578, 0.376]]}, "structure_after_r2scan": {"lattice_angstrom": [[11.218, -0.067, 0.047], [-0.067, 11.247, -0.236], [0.047, -0.236, 11.441]], "sites_fractional": [["Ti", 0.2827, 0.5841, 0.1109], ["O", 0.3371, 0.7224, 0.0291], ["O", 0.3099, 0.319, 0.7478], ["Ti", 0.9882, 0.1514, 0.3561], ["O", 0.3288, 0.6455, 0.2536], ["O", 0.1666, 0.5101, 0.3846], ["O", 0.6698, 0.1011, 0.4456], ["Y", 0.4446, 0.8139, 0.202], ["O", 0.9709, 0.9949, 0.7906], ["O", 0.8705, 0.6927, 0.1357], ["O", 0.2865, 0.7246, 0.5085], ["O", 0.4614, 0.333, 0.2257], ["O", 0.0732, 0.2301, 0.6607], ["O", 0.2727, 0.8865, 0.2431], ["Ti", 0.7513, 0.302, 0.9441], ["Ti", 0.8907, 0.1988, 0.1169], ["Y", 0.1139, 0.407, 0.549], ["O", 0.9601, 0.5989, 0.9036], ["Ti", 0.1222, 0.8747, 0.2655], ["Ti", 0.3087, 0.1825, 0.8331], ["O", 0.8157, 0.3367, 0.0866], ["Ti", 0.3947, 0.4402, 0.6909], ["Ti", 0.6038, 0.0956, 0.7487], ["O", 0.2995, 0.5671, 0.8169], ["O", 0.1317, 0.6176, 0.0357], ["O", 0.5011, 0.7187, 0.8687], ["O", 0.3062, 0.0227, 0.9586], ["Ti", 0.1006, 0.0807, 0.7149], ["O", 0.7396, 0.4594, 0.8704], ["O", 0.984, 0.4976, 0.2426], ["O", 0.1285, 0.4069, 0.9287], ["O", 0.7586, 0.9086, 0.9876], ["Ti", 0.9969, 0.7209, 0.0385], ["Ti", 0.9861, 0.6107, 0.3622], ["O", 0.8055, 0.8913, 0.4819], ["Y", 0.5772, 0.551, 0.9525], ["O", 0.0705, 0.7468, 0.3513], ["O", 0.7237, 0.695, 0.8717], ["O", 0.6556, 0.5265, 0.2021], ["Ti", 0.1019, 0.3924, 0.2513], ["Ti", 0.6771, 0.7943, 0.4542], ["O", 0.3013, 0.4861, 0.5673], ["Ti", 0.556, 0.447, 0.3018], ["Ti", 0.7174, 0.675, 0.1941], ["Ti", 0.3098, 0.5886, 0.4235], ["Y", 0.1737, 0.121, 0.0747], ["O", 0.4576, 0.1911, 0.4182], ["Ti", 0.1282, 0.5488, 0.8647], ["O", 0.7832, 0.5094, 0.6655], ["O", 0.7321, 0.2887, 0.5904], ["Ti", 0.827, 0.5931, 0.8157], ["Ti", 0.7887, 0.0441, 0.5339], ["Ti", 0.44, 0.3261, 0.0615], ["O", 0.5236, 0.1098, 0.618], ["Ti", 0.4629, 0.0376, 0.9744], ["O", 0.4666, 0.1527, 0.8523], ["O", 0.4135, 0.4931, 0.0491], ["O", 0.6807, 0.6818, 0.5609], ["O", 0.9587, 0.8325, 0.9216], ["O", 0.9811, 0.0587, 0.0485], ["O", 0.5564, 0.885, 0.5039], ["O", 0.903, 0.3015, 0.8579], ["O", 0.627, 0.7681, 0.2978], ["O", 0.345, 0.8312, 0.7395], ["O", 0.6624, 0.2508, 0.7966], ["O", 0.26, 0.0714, 0.7152], ["O", 0.5763, 0.9634, 0.8501], ["O", 0.649, 0.3577, 0.3842], ["O", 0.3069, 0.2578, 0.9907], ["Ti", 0.6624, 0.3859, 0.7059], ["O", 0.0742, 0.2919, 0.3883], ["O", 0.9356, 0.1066, 0.4968], ["O", 0.1126, 0.901, 0.6489], ["O", 0.5206, 0.3573, 0.6059], ["O", 0.0725, 0.8408, 0.1182], ["O", 0.073, 0.0315, 0.2926], ["O", 0.5135, 0.9039, 0.0489], ["O", 0.7462, 0.0412, 0.6873], ["O", 0.5858, 0.3481, 0.9976], ["O", 0.0668, 0.4647, 0.7318], ["O", 0.0444, 0.2582, 0.1547], ["O", 0.4898, 0.1475, 0.0969], ["O", 0.1267, 0.1674, 0.8651], ["O", 0.5304, 0.4873, 0.774], ["Ti", 0.478, 0.0222, 0.4678], ["Ti", 0.0208, 0.8167, 0.7671], ["O", 0.4756, 0.9972, 0.3011], ["O", 0.9741, 0.5433, 0.5094], ["O", 0.6206, 0.7111, 0.0753], ["O", 0.855, 0.1595, 0.2631], ["Ti", 0.6056, 0.2523, 0.4946], ["O", 0.141, 0.7303, 0.8157], ["Ti", 0.8849, 0.9964, 0.9364], ["Ti", 0.4302, 0.1518, 0.2578], ["Ti", 0.2723, 0.8607, 0.6069], ["Ti", 0.0502, 0.3157, 0.815], ["O", 0.2804, 0.1565, 0.2294], ["O", 0.4661, 0.539, 0.3996], ["O", 0.3311, 0.971, 0.5095], ["O", 0.2249, 0.4362, 0.1665], ["Ti", 0.6242, 0.8322, 0.9404], ["O", 0.9061, 0.71, 0.6934], ["O", 0.7899, 0.1405, 0.9747], ["Ti", 0.3429, 0.7236, 0.8622], ["Ti", 0.833, 0.6249, 0.5658], ["O", 0.8303, 0.6599, 0.3926]]}, "run_times": ["r²SCAN and HSE06 on the channel's crystal in our DFT code (8 atoms): 227 s on 16 vCPUs (AMD EPYC).", "melt and quench of the insulator on the channel with PET-MAD, 10 runs (225 atoms): 812 to 1,504 s each on 16 vCPUs (AMD EPYC, Intel Xeon).", "r²SCAN relaxation of the stack in our DFT code, 10 runs (225 atoms): 201 to 910 s each on 16 vCPUs (AMD EPYC, Intel Xeon).", "melt, quench and vibrations of the glass with PET-MAD, on its energy's gradient, 6 runs (106 atoms): 2,043 to 2,252 s each on 4 vCPUs (Intel Xeon).", "r²SCAN relaxation of the glass in our DFT code, 6 runs (106 atoms): 168 to 491 s each on 16 vCPUs (AMD EPYC, Intel Xeon).", "levels of the glass in our DFT code, once with HSE06 and twice with dielectric-dependent PBE0, 6 runs (106 atoms): 276 to 435 s each on 16 vCPUs (AMD EPYC)."]}